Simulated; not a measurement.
{"formula": "SrY2Se3", "space_group": "Immm", "property": "orbital make-up of the electronic states", "method": {"name": "r²SCAN+rVV10, with Löwdin's projections of the states", "program": "our DFT code", "known_error": "In our tests on 61 crystals, our DFT code and VASP agreed within 0.05 eV on a centre and 1 point on a share nine times in ten, but another choice of orbitals often changes a share by 10 to 60% of itself, and typically moves a centre by 0.1 eV, or by 0.3 for an early metal's d and 0.7 for a metal's p."}, "notes": ["Our DFT code projects the states on free atoms' orbitals, made orthogonal by Löwdin's method, and our own script averages over energy, so counts and shares are approximate.", "A shell's centre is the mean energy of the middle 80% of its filled states, over all its element's atoms, and its marks are the means around their 10% and 90% points. Its count includes its share of the bonds, so a formally empty shell has one too.", "Energies are from the Fermi level, and states are counted down to −17 eV. A shell may have gaps between its marks, so its centre is a mean and needn't be a level. Weight in a distant band can pull a mark far out, and the centre too.", "Densities of states are of both spins, and are converged to about 5%, except beside narrow peaks and in dips. Those at the Fermi level are averaged over about 0.1 eV, so beside a steep edge they take in its tail.", "The rest of the states lies in shells that aren't named, such as most elements' outer s, or in no orbital, as between the atoms. Most metals' empty p shells aren't projected on, so their neighbours' counts and shares take in part of that weight.", "The empty d shell of Sr is projected on for the shares, and not for the counts.", "The d shells of Sr and Y are wide enough to take in part of the neighbours' states, so their weight in the filled states and at the Fermi level can be too high.", "These states are calculated without spin–orbit coupling, which would split Se 4p."], "caution": "The crystal's structure or ground state is in some doubt; see the notes after the results.", "structure": {"cell": {"a": 4.141, "b": 5.897, "c": 12.478}, "sites": [["Sr", "2a", 0, 0, 0], ["Y", "4i", 0, 0, 0.3386], ["Se", "2d", 0.5, 0, 0.5], ["Se", "4j", 0.5, 0, 0.1768]], "relaxed_in": "r²SCAN+rVV10", "starting_structure": "a calculated one from the Alexandria database"}, "values": {"filled_shells": {"Y 4d": {"electrons_per_atom": 2.2, "centre_eV": null, "lower_mark_eV": null, "upper_mark_eV": -0.3}, "Se 4p": {"electrons_per_atom": 4.8, "centre_eV": -4.92, "lower_mark_eV": -6.0, "upper_mark_eV": -4.0}}, "states_at_the_fermi_level_per_eV_per_atom": 0.38, "mean_states_per_eV_per_atom_in_ranges_from_the_fermi_level": {"−1.5 to 0 eV": 0.22, "−0.3 to 0 eV": 0.35, "0 to 0.3 eV": 0.43, "0 to 1.5 eV": 0.64}, "shares_at_the_fermi_level_percent": {"Y 4d": 71, "Sr 4d": 14, "Se 4p": 9, "the rest": 6}, "states_at_the_fermi_level_per_eV_per_atom_of_its_element": {"Sr 4d": 0.31, "Y 4d": 0.81, "Se 4p": 0.064}}, "ground_state": {"method": "r²SCAN+rVV10", "program": "our DFT code", "energy_above_hull_meV_per_atom": 42, "magnetic_order": "none"}, "notes_on_the_results": {"notes": ["Part of Y 4d lies far down, among the s bands, which pull its lower mark down to −10.6 eV, and can pull its centre too, which comes out at −3.70 eV, so neither is given as a value.", "Within 1.5 eV of the Fermi level the density of states, per eV and atom and averaged over about 0.1 eV, is highest (0.96) at the upper end of that range. Within 1.5 eV of the Fermi level it is lowest (0.046) at the lower end of that range.", "The remaining notes are on the crystal's structure and ground state.", "Another structure of this formula, one from OQMD in space group P-3m1, lies 34 meV per atom below the crystal."]}, "run_times": {"this_property": ["Our DFT code, r²SCAN+rVV10 single point with density of states, 2 runs (6 atoms, 9×9×9 k-mesh, 17×17×17 k-mesh for the density of states): 29 to 33 s each on 16 vCPUs (AMD EPYC).", "Of these, the runs added for the analysis of the shells (methods run: r²SCAN+rVV10) used 7.7 vCPU-minutes.", "Of these, the runs added for the analysis of the Fermi level (methods run: r²SCAN+rVV10) used 8.8 vCPU-minutes.", "A calculation may also rest on runs that weren't added for it."]}}